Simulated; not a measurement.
{"formula": "Au5Sn2Ge2", "space_group": "C2/m", "property": "Mössbauer parameters", "of": {"nucleus": "119Sn"}, "method": {"name": "r²SCAN", "program": "dft", "known_error": "In our tests its isomer shifts missed 27 measured ones by 0.12 mm/s on average, and its splittings were typically a quarter off, and too large for tin(II)."}, "notes": ["The parameters are for atoms at rest. Velocities are for the γ ray of 23.87 keV. The splitting has the sign of eQVzz, for the excited level's tabulated quadrupole moment Q of −132 mb (Stone, IAEA, INDC(NDS)-0833, 2021).", "The isomer shift is against CaSnO₃ or SnO₂, from the density at the nucleus by a straight line that is fitted to the measured shifts of 27 sites. How well it ranks similar crystals hasn't been tested.", "Spin–orbit coupling is left out, which can move the gradients at and beside Au and Sn. In our tests it moved some heavy elements' by next to nothing, and Bi's in Bi₂Se₃ by over half.", "Where the asymmetry is near 1, the signs and Vzz's axis say little."], "values": {"sites": {"Sn": {"isomer_shift_mm_per_s": 2.52, "quadrupole_splitting_mm_per_s": 0.55, "Vzz_1e21_V_per_m2": -5.88, "asymmetry": 0.92, "Vzz_axis": "at 54° to its shortest bond (to Au)"}}}, "structure": {"cell": {"a": 13.233, "b": 4.452, "c": 8.568, "beta": 128.79}, "sites": [["Au", "2a", 0, 0, 0], ["Au", "4i", 0.1204, 0, 0.702], ["Au", "4i", 0.3593, 0, 0.7403], ["Sn", "4i", 0.3697, 0, 0.0887], ["Ge", "4i", 0.1215, 0, 0.3988]], "relaxed_in": "r²SCAN", "starting_structure": "a calculated one from the Alexandria database"}, "ground_state": {"method": "r²SCAN", "program": "dft", "energy_above_hull_meV_per_atom": 86, "magnetic_order": "none"}, "notes_on_the_results": {"notes": ["By Löwdin's projections, Sn's valence shell holds 1.71 s and 2.59 p electrons, of which the p orbital along the axis of Vzz holds 0.95 electrons, and the two across it 0.82 each on average. These counts move charge from anions to cations, so they compare only between sites with like neighbours, and to about 0.03 electron. In our tests an imbalance of under 0.2 electron followed the gradient poorly. In a few test crystals an s electron was worth about +3.6 mm/s of shift, and a p electron −0.4."]}, "run_times": {"this_property": ["r²SCAN single point with electric field gradients, 2 runs (9 atoms): 21 s (1,080 k-points) and 48 s (2,160 k-points) on 16 vCPUs (AMD EPYC).", "r²SCAN single point (9 atoms, 480 k-points): 20 s on 16 vCPUs (AMD EPYC).", "Together these used 24 vCPU-minutes."]}}